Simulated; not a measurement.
{"title": "Diffusion of K through ZrC, by Zr vacancies", "series": ["Guests in ZrC, on the Zr site", "K in conducting carbides, on a metal's site"], "method": "Plane-wave PAW DFT in our DFT code, in a neutral periodic cell of the ideal crystal, of fixed size, at 0 K, with no zero-point energy or spin–orbit coupling. The learned potentials PET-MAD-S 1.6 and PET-OMat-S 1.0 proposed starting structures, and give none of the values. r²SCAN relaxed them with quicker settings: a 2×2×2 k-mesh, a smearing of 0.2 eV, coarser grids, larger cores for a host's late metals, and plane waves that fade out around 390 eV. r²SCAN's energies are single points at those structures, on a 5×5×5 mesh (interpolated from a coarser one) with that cutoff at 390 eV and a search for lower electronic and magnetic states, and are extrapolated from a smearing of 0.1 eV to none. PBEsol, RPBE and optB86b-vdW gave single points on the coarse mesh, with spin only where r²SCAN has moments and with those structures stretched to each one's own lattice, and take r²SCAN's correction for the mesh.", "search": "As the barrier was high, each potential led a search of its own. In the one that is kept, the potential found 100 forms and tried 351 paths between them. Over both, r²SCAN made 93 relaxations, screened the saddles that could matter by single points, and made 60 climbing-image elastic bands, from bent starts. No saddle's vibrations were calculated. The search allows one vacancy, within 6.0 Å of the guest, and at most one host atom on a wrong site, so it leaves out clusters of vacancies. This is diffusion through the perfect lattice, while in a real film grain boundaries are often much faster.", "definitions": "The migration barrier is the highest saddle of the lowest path found on which the guest can travel without end, over the defect's lowest form. The pair has to travel as a whole, so the vacancy must also get round the guest, or leave it and come back. A binding energy is positive where the two attract. The activation energies are the highest saddle over the lone guest on its site, with and without the cost of making the vacancy, and hold at low temperature while few guests are paired. But where a vacancy costs less than the binding energy, most guests on these sites are paired in equilibrium, so the one with equilibrium vacancies counts from the pair, and equals the migration barrier. Clusters aren't allowed for. A guest that prefers another sort of site has to pay that difference too. A removed host atom goes to a reservoir at either of two limits. Each is where the host meets that pure element (hexagonal close-packed Zr; diamond) or, if that comes first, where the other element's vacancies cost nothing. Each method has its own limits, which are named as in r²SCAN. These are outer bounds, which ignore antisites, the host's other compounds and any that the guest would form. A relaxation volume is by how much the defect would swell a free crystal, and directions are on the conventional cell's three axes.", "known_errors": "Against measurements, the main method's activation energies with equilibrium vacancies, taken at a pure element's chemical potential or midway between the two and not at these records' narrower limits, were 51% off on average (2.25 eV, and at worst 101% too high, for Mo in MoSi₂) for 10 cases in TiC, ZrC, NbC, NiAl, MoSi₂, TiSi₂, CoSi₂ and TiN, and 9 were too high. That misses our mark for the values. The other functionals erred alike. The cell's size and the search's limits explain a part. The rest, which wasn't tested, is probably that real samples are off stoichiometry, and diffuse by clusters of defects or along boundaries. So diffusion in a real film may be many decades faster. The barrier wasn't checked apart from the other terms. In tests, a final mesh 1.6 times as dense moved 9 barriers by 0.01 eV on average (0.4% of their size, and 0.03 eV at most), and 21 vacancies' formation energies by 0.03 eV on average (1.4% of their size, and 0.13 eV at most). Cells of twice the size moved 14 barriers by 0.09 eV on average (3.0% of their size, and 0.39 eV at most), and 12 vacancies' formation energies by 0.07 eV on average (2.3% of their size, and 0.29 eV at most). VASP in our DFT code's place moved 7 barriers by 0.01 eV on average (0.3% of their size, and 0.02 eV at most), and 4 vacancies' formation energies by 0.01 eV on average (0.3% of their size, and 0.02 eV at most). The search can miss a lower path or form. Of 53 routes that a test searched again, twice as hard and with other potentials, 4 ended with a saddle or a resting form over 0.1 eV lower, and 2 with one that much higher, by up to 23% of the barrier. Binding energies are less sure in proportion. The denser mesh moved 7 of them by 0.03 eV on average (9% of their size, and 0.06 eV at most), and the larger cells moved 10 by 0.04 eV (10%, and 0.14 eV at most).", "host": {"name": "ZrC", "structure": "rock salt", "space_group": "Fm-3m (225)", "r²SCAN lattice constants, Å": [4.712, 4.712, 4.712], "r²SCAN bulk modulus, GPa": 230, "supercell": "128 sites, at least 13.33 Å from their images", "formation energy, eV per atom": {"r²SCAN": -1.06, "RPBE": -0.92, "optB86b-vdW": -0.99}, "r²SCAN mean Bader charges, e": {"Zr": 2.0, "C": -2.0}, "r²SCAN chemical potentials, in eV from the pure elements'": {"Zr-rich (where C vacancies cost nothing)": {"Zr": -0.98, "C": -1.14}, "C-rich": {"Zr": -2.13, "C": 0.0}}}, "values": {"migration barrier, eV": {"r²SCAN": 4.39, "RPBE": 4.49, "optB86b-vdW": 4.54}, "vacancy's formation energy, eV": {"against pure Zr": {"r²SCAN": 8.07, "RPBE": 7.06, "optB86b-vdW": 8.17}, "Zr-rich (where C vacancies cost nothing)": {"r²SCAN": 7.08, "RPBE": 6.09, "optB86b-vdW": 7.38}, "C-rich": {"r²SCAN": 5.94, "RPBE": 5.21, "optB86b-vdW": 6.19}}, "activation energy with equilibrium vacancies, eV": {"Zr-rich (where C vacancies cost nothing)": {"r²SCAN": 7.52, "RPBE": 6.86, "optB86b-vdW": 8.04}, "C-rich": {"r²SCAN": 6.38, "RPBE": 5.98, "optB86b-vdW": 6.85}}, "the lone vacancy": "It rebuilds itself, which gains 1.78 eV in r²SCAN with the quicker settings. Empty or shared sites: Zr, C, C. An atom of C lies off the sites, 1.35 Å from an atom of C. An atom of C lies off the sites, 1.35 Å from an atom of C.", "binding energy of the lowest pair, eV": {"r²SCAN": 3.95, "RPBE": 3.72, "optB86b-vdW": 3.87}, "the path's highest hop that moves the guest": {"in which": "an atom of C moves 2.19 Å, an atom of C moves 2.19 Å and the guest moves 2.12 Å", "its top over the lowest pair, eV": {"r²SCAN": 4.39, "RPBE": 4.49, "optB86b-vdW": 4.45}}, "directions": "That barrier is for travel in all three dimensions."}, "rates": {"about": "Each is log₁₀ of a rate in s⁻¹, as ν exp(−E/kT) with that functional's energy. ν is 7.7 THz, the frequency in a sine-shaped well of the limiting hop's r²SCAN height, length and mass. That leaves out the entropy and the number of equivalent hops, which can add two or more decades, and an error of 0.1 eV is 0.75 decades at 400 °C.", "one pair's passages over the highest saddle": {"100 °C": {"r²SCAN": -46.4, "RPBE": -47.7, "optB86b-vdW": -48.4}, "400 °C": {"r²SCAN": -20.0, "RPBE": -20.7, "optB86b-vdW": -21.1}, "800 °C": {"r²SCAN": -7.7, "RPBE": -8.2, "optB86b-vdW": -8.4}}}, "the lowest form, in r²SCAN": {"form": "The guest lies off the sites, 0.71 Å from the nearest. Empty or shared sites: Zr (0.7 Å from the guest), C (1.9 Å from the guest), C (1.9 Å from the guest), Zr (2.6 Å from the guest). An atom of C (3.3 Å from the guest) lies off the sites, 1.46 Å from an atom of C. An atom of C (3.3 Å from the guest) lies off the sites, 1.46 Å from an atom of C.", "guest's nearest atoms' distances, Å": {"C": [2.61, 2.61, 2.98, 2.98, 3.19, 3.19, 3.3, 3.3], "Zr": [3.15, 3.15, 3.18, 3.18]}, "guest's Bader charge, e": 0.64, "guest's Bader volume, Å³": 16.2, "guest's moment, μB": 0.0, "relaxation volume, Å³": 3.6, "atoms around the guest (x y z from it, Å)": "C 2.53 0.47 -0.46; C -2.53 0.46 -0.46; C 0.00 0.47 -2.94; C 0.00 2.94 -0.47; Zr 2.51 -1.83 -0.51; Zr -2.51 0.51 1.83; Zr -2.52 -1.86 -0.53; Zr 2.52 0.53 1.86; C -1.85 -1.91 1.75; C 1.85 -1.75 1.91; C -0.59 -2.63 1.91; C 0.59 -1.90 2.63"}, "the highest saddle, in r²SCAN": {"on a hop in which": "an atom of C moves 2.19 Å, an atom of C moves 2.19 Å and the guest moves 2.12 Å", "guest's nearest atoms' distances, Å": {"C": [2.32, 2.8, 2.82, 2.82, 2.88], "Zr": [2.81, 2.81, 2.87]}, "guest's Bader charge, e": 0.62, "guest's Bader volume, Å³": 15.7, "guest's moment, μB": 0.0, "relaxation volume, Å³": 13.8, "atoms around the guest (x y z from it, Å)": "C 0.00 1.72 -1.55; C 0.00 1.04 -2.60; Zr 2.62 -1.01 0.10; Zr -2.62 -1.01 0.09; C -2.50 1.29 0.11; C 2.51 1.28 0.10; Zr 0.00 -1.00 2.69; C 0.00 1.27 2.58; C -2.49 -0.99 -2.18; C 2.49 -0.99 -2.18"}, "path": {"about": "Energies here are r²SCAN's with the quicker settings, over form A, which is the lowest with the final ones. These hops can be repeated without end, and each round advances the guest by 1.67 Å along [1 0 1] on average.", "forms": {"A": {"energy, eV": 0.0, "form": "The guest lies off the sites, 0.71 Å from the nearest. Empty or shared sites: Zr (0.7 Å from the guest), C (1.9 Å from the guest), C (1.9 Å from the guest), Zr (2.6 Å from the guest). An atom of C (3.3 Å from the guest) lies off the sites, 1.46 Å from an atom of C. An atom of C (3.3 Å from the guest) lies off the sites, 1.46 Å from an atom of C."}, "B": {"energy, eV": 0.19, "form": "The guest lies off the sites, 0.78 Å from the nearest. Empty or shared sites: Zr (0.8 Å from the guest), C (1.9 Å from the guest), C (1.9 Å from the guest), Zr (2.6 Å from the guest). An atom of C (3.2 Å from the guest) lies off the sites, 1.47 Å from an atom of C. An atom of C (3.2 Å from the guest) lies off the sites, 1.4 Å from an atom of C."}, "C": {"energy, eV": 0.46, "form": "The guest is on a site of Zr, 0.61 Å from its centre. Empty or shared sites: C (2.0 Å from the guest), C (2.0 Å from the guest), Zr (2.7 Å from the guest). An atom of C (2.9 Å from the guest) lies off the sites, 1.32 Å from an atom of C. An atom of C (3.6 Å from the guest) lies off the sites, 1.31 Å from an atom of C."}, "D": {"energy, eV": 2.64, "form": "The guest is on a site of Zr, 0.62 Å from its centre. Empty or shared sites: C (1.9 Å from the guest), C (2.1 Å from the guest), Zr (2.7 Å from the guest), C (3.6 Å from the guest). An atom of C (3.0 Å from the guest) lies off the sites, 1.32 Å from an atom of C. An atom of C (3.5 Å from the guest) lies off the sites, 1.32 Å from an atom of C. An atom of C (3.7 Å from the guest) lies off the sites, 1.47 Å from an atom of C."}, "E": {"energy, eV": 0.86, "form": "The guest lies off the sites, 0.72 Å from the nearest. Empty or shared sites: Zr (0.7 Å from the guest), C (1.7 Å from the guest), Zr (2.8 Å from the guest). An atom of C (3.3 Å from the guest) lies off the sites, 1.33 Å from an atom of C."}}, "hops": [{"from": "A", "to": "B", "in which": "an atom of C moves 0.9 Å", "top, eV": 0.58}, {"from": "B", "to": "C", "in which": "an atom of C moves 1.18 Å", "top, eV": 0.76}, {"from": "C", "to": "D", "in which": "an atom of C moves 2.24 Å", "top, eV": 3.88}, {"from": "D", "to": "D", "in which": "an atom of Zr moves 2.87 Å, an atom of C moves 2.35 Å and an atom of C moves 2.35 Å", "top, eV": 4.24}, {"from": "D", "to": "C", "in which": "an atom of C moves 2.24 Å", "top, eV": 3.88}, {"from": "C", "to": "E", "in which": "an atom of C moves 1.95 Å", "top, eV": 1.74}, {"from": "E", "to": "E", "in which": "an atom of C moves 2.19 Å, an atom of C moves 2.19 Å and the guest moves 2.12 Å", "top, eV": 4.39}, {"from": "E", "to": "C", "in which": "an atom of C moves 1.95 Å", "top, eV": 1.74}, {"from": "C", "to": "B", "in which": "an atom of C moves 1.18 Å", "top, eV": 0.76}, {"from": "B", "to": "A", "in which": "an atom of C moves 0.9 Å", "top, eV": 0.58}]}, "run_times": ["r²SCAN relaxation of the perfect supercell, in our DFT code (128 atoms): 56 s on 16 vCPUs (AMD EPYC).", "r²SCAN single points at the full cutoff, on the fine mesh with a search for lower electronic states, and on the coarse mesh, in our DFT code (128 atoms): 667 s on 16 vCPUs (AMD EPYC).", "single points in PBEsol, RPBE, optB86b-vdW, in our DFT code (128 atoms): 83 s on 8 vCPUs (AMD EPYC).", "relaxations of a reference crystal or molecule in each functional, in our DFT code, 8 runs (2 to 8 atoms): 4 to 15 s each on 8 vCPUs (AMD EPYC).", "a search for forms and paths with the learned potential PET-OMat-S 1.0, which only proposes structures (127 atoms): 4,882 s on 8 vCPUs (AMD EPYC).", "a stretch of the search for the lowest path, which is many r²SCAN relaxations and elastic bands, in our DFT code, 2 runs (127 atoms): 623 to 1,262 s each on one H100.", "a search for forms and paths with the learned potential PET-MAD-S 1.6, which only proposes structures (127 atoms): 6,750 s on 8 vCPUs (Intel Xeon).", "r²SCAN single points at the full cutoff, on the fine mesh with a search for lower electronic states, and on the coarse mesh, in our DFT code, 5 runs (127 to 128 atoms): 26 to 67 s each on one H100.", "single points in PBEsol, RPBE, optB86b-vdW, in our DFT code, 3 runs (127 to 128 atoms): 12 to 42 s each on one H100.", "a search for single sites' forms with the learned potential PET-OMat-S 1.0, which only proposes structures, 2 runs (127 to 128 atoms): 62 to 346 s each on 4 vCPUs (AMD EPYC).", "r²SCAN relaxations of one site, in our DFT code, 2 runs (127 to 128 atoms): 102 to 669 s each on 8 vCPUs (AMD EPYC, AMD EPYC 9755)."]}